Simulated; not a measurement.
{"formula": "BaTiO3", "space_group": "P4mm", "property": "the elastic constants, and the bulk, shear and Young's moduli", "method": {"name": "small strains, starting from the crystal as relaxed in PBEsol", "program": "our DFT code", "run_in": "PBEsol", "as_run": ["Our DFT code strained the relaxed crystal, in PBEsol."], "in_general": "The cell is strained slightly along each independent direction, its atoms are relaxed, and the elastic constants are read from the stresses, in the ground state's own method and magnetic order. The moduli are Hill's means for a dense polycrystal at 0 K. They say how a perfect crystal gives at first, and nothing of when it yields or breaks. Our DFT code, VASP or ABINIT gives the forces and stresses, and our own scripts fit the constants to them. Outside our DFT code they also relax the atoms, and they correct VASP's stress for its cutoff."}, "notes": ["Our DFT code strained the relaxed crystal, in PBEsol."], "caution": "Some of these results are doubtful; see the notes after them.", "structure": {"cell": {"a": 3.956, "c": 4.044}, "sites": [["Ba", "1a", 0, 0, 0], ["Ti", "1b", 0.5, 0.5, 0.4848], ["O", "1b", 0.5, 0.5, 0.0298], ["O", "2c", 0.5, 0, 0.519]], "relaxed_in": "PBEsol", "starting_structure": "a measured one from the Crystallography Open Database"}, "values": {"bulk_modulus_in_GPa": null, "shear_modulus_in_GPa": null, "Young's_modulus_in_GPa": null}, "notes_on_the_results": {"notes": ["Stiffness: no reliable result. Two cells with opposite strains lie on average 0.42 meV per atom lower than they would if their stress were linear in the strain, so the stresses give no reliable elastic constants. That happens where the atoms are about to shift off their places, and any strain of that kind tips them.", "A linear fit to the stresses all the same gives, in GPa, C₁₁ = 301, C₁₂ = 109, C₁₃ = 91.5, C₃₃ = 142, C₄₄ = 92.1, C₆₆ = 124 (atoms relaxed under strains of about 1%, x along a and y in the plane of a and b). Hill's mean of those gives a bulk modulus of 137 GPa and a shear modulus of 86.6 GPa. These numbers may be far off, and don't count as results."]}, "run_times": {"this_calculation": ["Our DFT code, PBEsol relaxation in a fixed cell for the elastic constants, 5 runs (5 atoms, 288 k-points): from 2 s (1 step) to 28 s (9 steps) on 4 vCPUs, summing to 75 s."]}}